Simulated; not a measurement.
{"series": "The Nb vacancy on Al3Nb (D022)", "what_changes": "the face", "about": "These values are gathered from the members' own records, and the series may have further members that aren't given here. A pair of members is compared in the methods that have both. The methods disagree on it if two put it in opposite orders, each by more than any stated margin, and it's otherwise too close to tell if one is within that margin. Signs are counted likewise. A percentage is null where the mean size is within the margin. Agreement between methods doesn't show that they're right.", "quantities": [{"quantity": "its migration barrier in the easiest direction, in eV", "methods_and_checks": ["Plane-wave DFT, on the structures of each member's meta-GGA, which began from a learned potential's search. PBEsol and RPBE are single points. A migration barrier is the highest saddle of the lowest route found on which the defect advances without end, over the lowest form that has the same atoms, which needn't lie on that route. The faces are bare and relaxed, and are ideal cuts unless a note says otherwise. A plane's energy here is the mean of an ideal cut's two sides, so a single face of another plane can be lower. This method missed its lab check. The main method differed from 11 measured barriers of a metal's own adatom, on faces of Al, Cu, Ir, Rh and W, by 22% on average (9 too high), and gave no value for 1 more. Our limit for passing is 20%. Vacancies, formation energies and compounds' faces are unchecked."], "members": [{"member": "(110)", "note": "Its cell has 64 sites. Some of its structures, but not all, have moments on the slab's held underside, and their magnetism lowers them by up to 0.13 eV in r²SCAN. So that much of its energies' differences may not be the defect's own. The search found other magnetic states, lower by up to 0.13 eV in r²SCAN. Their energies are used, but their structures weren't relaxed again. r²SCAN tends to overstate metals' magnetism.", "r²SCAN": 4.46, "PBEsol": 4.52, "RPBE": 4.15}, {"member": "(112)", "note": "Its cell has 80 sites. The search found other magnetic states, lower by up to 0.31 eV in r²SCAN and 0.14 eV in RPBE. Their energies are used, but their structures weren't relaxed again. r²SCAN tends to overstate metals' magnetism.", "r²SCAN": 5.24, "PBEsol": 5.44, "RPBE": 4.9}], "agreement": {"margin": 0.05, "all methods": {"on_each_member's_sign": {"agree": 2, "disagree": 0}, "on_each_pair's_order": {"agree": 1, "disagree": 0}}, "PBEsol against r²SCAN": {"on_each_member's_sign": {"agree": 2, "disagree": 0}, "on_each_pair's_order": {"agree": 1, "disagree": 0}, "mean_difference": 0.13, "mean_absolute_difference_as_percent_of_the_mean_size": 2.7, "mean_absolute_difference_in_changes_between_members_as_percent_of_their_mean_size": 17.9}, "RPBE against r²SCAN": {"on_each_member's_sign": {"agree": 2, "disagree": 0}, "on_each_pair's_order": {"agree": 1, "disagree": 0}, "mean_difference": -0.325, "mean_absolute_difference_as_percent_of_the_mean_size": 6.7, "mean_absolute_difference_in_changes_between_members_as_percent_of_their_mean_size": 3.8}}}, {"quantity": "its activation energy in the easiest direction, with its effective formation from the bulk at the exact composition, in eV", "methods_and_checks": ["Plane-wave DFT, on the structures of each member's meta-GGA, which began from a learned potential's search. PBEsol and RPBE are single points. A migration barrier is the highest saddle of the lowest route found on which the defect advances without end, over the lowest form that has the same atoms, which needn't lie on that route. The faces are bare and relaxed, and are ideal cuts unless a note says otherwise. A plane's energy here is the mean of an ideal cut's two sides, so a single face of another plane can be lower. This method missed its lab check. The main method differed from 11 measured barriers of a metal's own adatom, on faces of Al, Cu, Ir, Rh and W, by 22% on average (9 too high), and gave no value for 1 more. Our limit for passing is 20%. Vacancies, formation energies and compounds' faces are unchecked."], "members": [{"member": "(110)", "note": "Its cell has 64 sites. Some of its structures, but not all, have moments on the slab's held underside, and their magnetism lowers them by up to 0.13 eV in r²SCAN. So that much of its energies' differences may not be the defect's own. The search found other magnetic states, lower by up to 0.13 eV in r²SCAN. Their energies are used, but their structures weren't relaxed again. r²SCAN tends to overstate metals' magnetism.", "r²SCAN": 6.84, "PBEsol": 6.73, "RPBE": 6.29}, {"member": "(112)", "note": "Its cell has 80 sites. The search found other magnetic states, lower by up to 0.31 eV in r²SCAN and 0.14 eV in RPBE. Their energies are used, but their structures weren't relaxed again. r²SCAN tends to overstate metals' magnetism.", "r²SCAN": 5.63, "PBEsol": 5.76, "RPBE": 5.28}], "agreement": {"margin": 0.05, "all methods": {"on_each_member's_sign": {"agree": 2, "disagree": 0}, "on_each_pair's_order": {"agree": 1, "disagree": 0}}, "PBEsol against r²SCAN": {"on_each_member's_sign": {"agree": 2, "disagree": 0}, "on_each_pair's_order": {"agree": 1, "disagree": 0}, "mean_difference": 0.01, "mean_absolute_difference_as_percent_of_the_mean_size": 1.9, "mean_absolute_difference_in_changes_between_members_as_percent_of_their_mean_size": 19.8}, "RPBE against r²SCAN": {"on_each_member's_sign": {"agree": 2, "disagree": 0}, "on_each_pair's_order": {"agree": 1, "disagree": 0}, "mean_difference": -0.45, "mean_absolute_difference_as_percent_of_the_mean_size": 7.2, "mean_absolute_difference_in_changes_between_members_as_percent_of_their_mean_size": 16.5}}}]}